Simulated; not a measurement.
{"formula": "SrRhGa", "space_group": "Pnma", "property": "Bader charges", "method": {"name": "r²SCAN, with Bader's analysis of the density", "program": "our DFT code", "known_error": "In our tests on over 100 crystals, our DFT code's and VASP's mean charges of an element differed by 0.01 e in the median, and by about 0.3 e at most, in perchlorates, where our DFT code's match a calculation with all the electrons."}, "notes": ["A Bader charge is not an oxidation state: in a salt it's usually smaller, and in an alloy it also counts how the atoms share the space.", "Our own script averages the atoms' charges, and gives any maximum of the density on a bond between two like atoms of a non-metal or metalloid to those atoms.", "Electrons between the atoms, as in an electride, count as an atom's unless the density has a maximum there."], "values": {"mean_charges_e": {"Sr": 1.29, "Rh": -1.18, "Ga": -0.11}, "mean_basin_volumes_Å3": {"Sr": 18.4, "Rh": 25.6, "Ga": 19.6}}, "structure": {"cell": {"a": 7.64, "b": 4.559, "c": 7.304}, "sites": [["Sr", "4c", 0.0175, 0.25, 0.1852], ["Rh", "4c", 0.3446, 0.25, 0.922], ["Ga", "4c", 0.179, 0.25, 0.5996]], "relaxed_in": "r²SCAN", "starting_structure": "a calculated one from the Alexandria database"}, "ground_state": {"method": "r²SCAN", "program": "our DFT code", "energy_above_hull_meV_per_atom": 101, "magnetic_order": "none"}, "notes_on_the_results": {"notes": ["The remaining notes are on the crystal's structure and ground state.", "The crystal lies 101 meV per atom above another structure of this formula, one from OQMD in space group P4/nmm."]}, "run_times": {"this_property": ["Our DFT code, r²SCAN single point with Bader charges (12 atoms, 350 k-points): 23 s on 16 vCPUs (Intel Xeon)."]}}